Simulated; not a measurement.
{"formula": "Ba2ThCd2Sb4", "space_group": "C2/m", "property": "Mössbauer parameters", "of": {"nucleus": "121Sb"}, "method": {"name": "r²SCAN+rVV10", "program": "dft", "known_error": "In our tests its isomer shifts missed 16 measured ones by 0.5 mm/s on average, and its quadrupole couplings missed 83 measured ones of various elements, three of them Sb's, by 10% in the median."}, "notes": ["The parameters are for atoms at rest. Velocities are for the γ ray of 37.13 keV. The coupling is eQVzz, for the ground level's tabulated quadrupole moment Q of −543 mb (Stone, IAEA, INDC(NDS)-0833, 2021). A site's number counts its element's sites in the structure's order.", "The isomer shift is against InSb, from the density at the nucleus by a straight line that is fitted to the measured shifts of 16 sites. In our tests that line put InSb itself at +0.47 mm/s, and not at zero. How well it ranks similar crystals hasn't been tested.", "Spin–orbit coupling is left out, which can move the gradients at and beside Th and Sb. In our tests it moved some heavy elements' by next to nothing, and Bi's in Bi₂Se₃ by over half."], "caution": "The crystal's structure or ground state is in some doubt; see the notes after the results.", "values": {"sites": {"Sb1": {"isomer_shift_mm_per_s": 0.6, "quadrupole_coupling_mm_per_s": 7.86, "Vzz_1e21_V_per_m2": -17.9, "asymmetry": 0.44, "Vzz_axis": "at 73° to its shortest bond (to Cd)"}, "Sb2": {"isomer_shift_mm_per_s": 0.77, "quadrupole_coupling_mm_per_s": -8.88, "Vzz_1e21_V_per_m2": 20.3, "asymmetry": 0.08, "Vzz_axis": "towards a neighbouring Cd"}}, "mean_isomer_shift_mm_per_s": 0.68}, "structure": {"cell": {"a": 16.736, "b": 4.588, "c": 8.314, "beta": 110.35}, "sites": [["Ba", "4i", 0.1301, 0, 0.5754], ["Th", "2a", 0, 0, 0], ["Cd", "4i", 0.3235, 0, 0.0091], ["Sb", "4i", 0.2044, 0, 0.212], ["Sb", "4i", 0.4903, 0, 0.2574]], "relaxed_in": "r²SCAN+rVV10", "starting_structure": "a calculated one from the Alexandria database"}, "ground_state": {"method": "r²SCAN+rVV10", "program": "dft", "energy_above_hull_meV_per_atom": 0, "magnetic_order": "none"}, "notes_on_the_results": {"notes": ["By Löwdin's projections, Sb1's valence shell holds 1.66 s and 4.18 p electrons, of which the p orbital along the axis of Vzz holds 1.42 electrons, and the two across it 1.38 each on average; Sb2's valence shell holds 1.58 s and 3.96 p electrons, of which the p orbital along the axis of Vzz holds 1.29 electrons, and the two across it 1.34 each on average. These counts move charge from anions to cations, so they compare only between sites with like neighbours, and to about 0.03 electron. In our tests an imbalance of under 0.2 electron followed the gradient poorly. In a few test crystals an s electron was worth about −19 mm/s of shift, and a p electron +1.", "The remaining notes are on the crystal's structure and ground state.", "In r²SCAN+rVV10, a gap as narrow as this crystal's is often half the real one, or less."]}, "run_times": {"this_property": ["r²SCAN+rVV10 single point with electric field gradients (9 atoms, 128 k-points): 39 s on 4 vCPUs (Intel Xeon).", "r²SCAN+rVV10 single point (9 atoms, 128 k-points): 48 s on 4 vCPUs (Intel Xeon).", "Together these used 5.8 vCPU-minutes."]}}